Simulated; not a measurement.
{"formula": "ZrNi2Sn2", "space_group": "P4/nmm", "property": "band gap", "method": {"name": "HSE06, without phonons or spin–orbit coupling", "program": "dft", "known_error": "In our tests HSE06 closed several narrow gaps, of up to 0.3 eV, and an optical one of 0.75 eV. A zero can also be false where the real crystal has a lower symmetry."}, "structure": {"origin_choice": 2, "cell": {"a": 4.171, "c": 10.304}, "sites": [["Zr", "2c", 0.25, 0.25, 0.2232], ["Ni", "2a", 0.75, 0.25, 0], ["Ni", "2c", 0.25, 0.25, 0.637], ["Sn", "2b", 0.75, 0.25, 0.5], ["Sn", "2c", 0.25, 0.25, 0.8692]], "relaxed_in": "r²SCAN", "starting_structure": "a guess, made by putting other elements into a known structure and scaling its cell"}, "values": {"band_gap_eV": 0.0, "band_gap_with_spin_orbit_eV": null}, "ground_state": {"method": "r²SCAN", "program": "dft", "energy_above_hull_meV_per_atom": 287, "band_gap_eV": 0.0, "band_gap_with_spin_orbit_eV": 0.0, "magnetic_order": "none"}, "notes_on_the_results": {"notes": ["HSE06 with spin–orbit coupling wasn't run, since so plain a metal would have no gap with it either."]}, "run_times": {"this_property": ["HSE06 single point with band energies (10 atoms, 147 k-points, bands at 11 k-points): 35 s on 16 vCPUs (AMD EPYC)."]}}